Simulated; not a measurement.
{"formula": "SrNpBr6", "space_group": "R-3", "property": "Bader charges", "method": {"name": "r²SCAN+U (U = 1 eV on Np), with Bader's analysis of the density", "program": "our DFT code", "known_error": "In our tests on over 100 crystals, our DFT code's and VASP's mean charges of an element differed by 0.01 e in the median, and by about 0.3 e at most, in perchlorates, where our DFT code's match a calculation with all the electrons."}, "notes": ["A Bader charge is not an oxidation state: in a salt it's usually smaller, and in an alloy it also counts how the atoms share the space.", "Our own script averages the atoms' charges, and gives any maximum of the density on a bond between two like atoms of a non-metal or metalloid to those atoms.", "The values leave out spin–orbit coupling.", "The remaining notes are on the crystal's structure and ground state.", "The ground state's moments on neptunium are the spins alone, without the orbital moments that spin–orbit coupling brings. The real moments on neptunium, and their order, may be quite different, or they may vanish.", "r²SCAN+U can choose the wrong magnetic order, or give one to a crystal that really has none."], "caution": "The crystal's structure or ground state is in some doubt; see the notes after the results.", "structure": {"cell": {"a": 7.127, "c": 19.957}, "sites": [["Sr", "3a", 0, 0, 0], ["Np", "3b", 0, 0, 0.5], ["Br", "18f", 0.0195, 0.3282, 0.4202]], "relaxed_in": "r²SCAN+U (U = 1 eV on Np)", "starting_structure": "a calculated one from the Alexandria database"}, "values": {"mean_charges_e": {"Sr": 1.62, "Np": 2.2, "Br": -0.64}, "mean_basin_volumes_Å3": {"Sr": 20.2, "Np": 19.6, "Br": 41.5}}, "ground_state": {"method": "r²SCAN+U", "program": "our DFT code", "energy_above_hull_meV_per_atom": 0, "magnetic_order": "ferromagnetic", "kind_of_order_is_decided_in_this_method": false}, "notes_on_the_results": {"notes": ["The remaining notes are on the crystal's structure and ground state.", "The magnetic order is undecided, since the lowest states are too close to rank with confidence. The spins lie 7.1 Å or more apart and hardly couple, so they would be paramagnetic at all but the lowest temperatures.", "The gap depends on the order: in r²SCAN+U and on the same k-points, another state, with opposed spins and no net moment, has a gap that is 0.09 eV wider."]}, "run_times": {"this_property": ["Our DFT code, r²SCAN+U single point with Bader charges (8 atoms, 200 k-points, spin-polarised): 44 s on 16 vCPUs (Intel Xeon)."]}}